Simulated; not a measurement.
{"formula": "Cu12Ge3Si", "space_group": "P4/mmm", "property": "optical response and colour of a metal", "method": {"name": "r²SCAN", "program": "dft", "known_error": "In our tests on 21 metals, its reflectance near 633 nm missed the measured one by 4 percentage points in the median, but by 19 to 28 in copper, TiN and AuAl₂, and in an earlier test by 38 in VN."}, "notes": ["The spectrum is that of independent particles, without local fields or spin–orbit coupling. The free electrons' damping isn't calculated, but taken as 0.1 eV. The transitions between bands are smeared by 0.1 eV, and their lifetimes, which would smooth peaks and dips, are left out.", "A reflectance is a flat surface's at normal incidence, and the colour is that of its mirror reflection in daylight. They and ε are means over polarisations. The film is free-standing and has that mean ε, and the sunlight is AM1.5G. The sphere is far smaller than the wavelength, and a value for a range is a mean over photon energy. The dip is the lowest clear local minimum from 390 to 750 nm, and its place is only rough.", "r²SCAN puts the filled d bands of Cu too high, so any transitions from them begin too low, in a true metal by some tenths of an eV.", "The lowest plasmon is taken as the first energy at which ε₁ rises through zero with an ε₂ under 2, or under 5 if that zero is sharp. The strongest peak of energy loss can lie far higher. Over 8 eV ε₁ often grazes zero, so the plasmon can be many eV wide, and another zero could have counted. Its energy hasn't been tested against measurement."], "values": {"unscreened_plasma_energy_of_free_electrons_eV": 8.01, "least_unscreened_plasma_energy_over_polarisations_eV": 7.87, "polarisation_of_plasmon_and_onset": "none, as they are those of the mean ε", "lowest_plasmon_eV": 17.19, "interband_onset_eV": null, "reflectance_percent": {"450 nm": 43, "550 nm": 75, "633 nm": 88, "650 nm": 88}, "permittivity_at_633_nm": {"ε1": -18, "ε2": 5.7}, "dip_in_reflectance": {"wavelength_nm": 420, "reflectance_percent": 39}, "interband_ε2": {"0.5 eV": 27, "0.75 eV": 19, "1 eV": 32, "1.25 eV": 32, "1.5 eV": 17, "2 eV": 4.4, "3 eV": 8.4, "5 eV": 7.5}, "plasmonic_quality_−ε1/ε2_at_633_nm": 3.2, "colour_CIELAB": {"L*": 89, "a*": 2, "b*": 28, "C*": 28}, "sunlight_absorbed_by_an_opaque_piece_percent": 22, "daylight_through_a_10_nm_film_percent": 48, "width_of_hyperbolic_range_eV": 0.0, "absorption_of_a_small_sphere_in_water_um2_per_um3": {"400 to 700 nm": 27, "700 to 1350 nm": 1.8}, "mean_interband_ε2_from_800_to_2500_nm": 26}, "structure": {"cell": {"a": 3.652, "c": 14.635}, "sites": [["Cu", "1a", 0, 0, 0], ["Cu", "1b", 0, 0, 0.5], ["Cu", "2g", 0, 0, 0.2532], ["Cu", "4i", 0, 0.5, 0.1263], ["Cu", "4i", 0, 0.5, 0.3803], ["Ge", "1c", 0.5, 0.5, 0], ["Ge", "2h", 0.5, 0.5, 0.2525], ["Si", "1d", 0.5, 0.5, 0.5]], "relaxed_in": "r²SCAN", "starting_structure": "a calculated one from the Alexandria database"}, "ground_state": {"method": "r²SCAN", "program": "dft", "energy_above_hull_meV_per_atom": 41, "magnetic_order": "none"}, "notes_on_the_results": {"notes": ["The free electrons' plasma energy is 8.01 eV (8.1 across c and 7.9 along c). The mean ε₁ first rises through zero at 2.99 eV, but with an ε₂ of 8.6 that is too damped to count as a plasmon. The lowest zero that is sharp, or has little loss, is the plasmon at 17.19 eV.", "Up to 8 eV, the mean ε₂ of the transitions between bands has local peaks of 35 at 1.1 eV and 13 at 3.8 eV. It is already over 1 at 0.3 eV, the lowest energy that is looked at, so no onset is given. A clear window, in which it stays under 1 just above the plasmon, is looked for only where the plasmon lies under 5 eV.", "Between 0.5 and 5 eV, a small sphere of it in water absorbs with its most prominent peak at 2.61 eV, where its cross-section for each volume is 45 μm² per μm³ and ε is −3.5 + 6.2i. By 5 eV that cross-section has risen further, to 65. The sphere's plasmon needs ε₁ near −3.5 and a small ε₂."]}, "run_times": {"this_property": ["r²SCAN single point with independent-particle optics (16 atoms, 288 k-points, 204 bands, k·p interpolation between the k-points): 4.0 min on 4 vCPUs (Intel Xeon)."]}}